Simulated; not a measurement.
{"material": "Cu₃Au(111) on La₂O₃(0001) (A-type sesquioxide structure)", "family": "metal films on oxides and halides", "design": {"metal": "Cu3Au(111)", "substrate": "La2O3(0001)"}, "interface": "Cu₃Au(111) on La₂O₃(0001) (A-type sesquioxide structure)", "metal_structure": "L1₂", "model": "A clean film on a clean face, at 0 K. It is strained to a common cell with at least six of its atoms to a layer, and never to a smaller one or a multiple of that, even where the two lattices match, so it usually meets the face at many different sites. The work of adhesion is the work to part them, or twice the metal's surface energy if that is less. The contact angle follows from it by the Young–Dupré equation.", "method": "r²SCAN+rVV10 with PAW at 450 eV, in the DFT code. The learned potential PET-MAD searched for the face's reconstruction and the film's placing, and DFT relaxed the lowest that it found, with the ceramic's lower half held and the film's outer layers rigid. There is no dipole correction. Each material's crystal and surface energy, and an insulator's band edges, were calculated once beforehand, and aren't among this design's timed runs.", "check_against_measurements": {"summary": "The work of adhesion was compared with published wetting, mostly read at second hand (Harding 1970, Ogino 1973, Li 1992, Gladkikh 2015, and others). Nearly all is of liquid drops, whose works were divided by 0.78, the median ratio of the liquids' measured tensions to the calculated surface energies. On 46 pairs, changes were 0.73 J/m² off, against 0.84 for predicting none, but changes of substrate alone were no better than predicting none, and Fe, Co and Ni on silica came out about 1 J/m² too low. So the least change is supported only for a change of metal. A single contact angle, fitted to all pairs, does better, at 0.60. Pairs that reacted in the laboratory were left out, though some are allowed here, such as Ti on MgO. The angle was not scored, and the height and the barrier are unchecked. Three pairs that were found later, on Y₂O₃ and BaTiO₃, were missed by 0.4 to 0.6 J/m², and leave those figures nearly as they are. Only 16 of the listed crystals were compared, so the rest are unchecked, as are films of Sb, Bi and compounds.", "properties": {"work of adhesion": {"bar": "missed, with an error in a change of 0.73 J/m² where at most 0.45 was allowed, and 73% of signs right where 80% were needed", "least_change_taken_as_resolved": "0.8 J/m²"}}, "failed": {"a work of adhesion's change between two substrates": "an error in a change of 0.68 J/m², against a bar of 0.45 and 0.60 for predicting no change"}}, "warnings": ["The film is perfectly ordered, and none of its elements is let gather at a face. Its contact angle is only formal."], "work_of_adhesion_J_per_m2": 0.89, "work_to_part_J_per_m2": 0.89, "work_to_part_before_sides_relax_J_per_m2": 1.32, "work_to_part_by_PET_MAD_J_per_m2": 0.61, "given_back_as_sides_relax_J_per_m2": {"film": 0.17, "ceramic": 0.27}, "contact_angle_degrees": 117, "metal_surface_energy_J_per_m2": 1.63, "ceramic_surface_energy_mean_of_both_faces_J_per_m2": 0.98, "first_layer_above_highest_ceramic_atom_angstrom": 2.13, "first_layer_to_nearest_ceramic_atom": {"Au–O": {"least_angstrom": 2.96, "mean_angstrom": 3.18, "film_atoms": 4, "film_atoms_near_the_least": 2, "near_means_within_angstrom": 0.35}, "Au–La": {"least_angstrom": 3.16, "mean_angstrom": 3.36, "film_atoms": 4, "film_atoms_near_the_least": 3, "near_means_within_angstrom": 0.35}, "Cu–O": {"least_angstrom": 2.03, "mean_angstrom": 2.76, "film_atoms": 12, "film_atoms_near_the_least": 5, "near_means_within_angstrom": 0.35}, "Cu–La": {"least_angstrom": 3.14, "mean_angstrom": 3.37, "film_atoms": 12, "film_atoms_near_the_least": 9, "near_means_within_angstrom": 0.35}}, "in_the_top_angstrom_of_a_cell_of_the_bare_face": "1 O and 1 La", "area_angstrom2": 93.6, "film_principal_strains": [-0.011, -0.011], "angle_as_laid_between_film_shortest_in_plane_bond_and_face_shortest_repeat_degrees": 19.1, "k_mesh": [3, 3, 1], "electron_barrier_with_HSE06_edges_eV": 2.45, "ceramic_HSE06_gap_on_its_mesh_eV": 5.29, "barrier_range_over_the_middle_atoms_eV": 0.5, "barrier_definition": "The bulk's HSE06 conduction edge, lined up on the electrostatic potential at the slab's middle atoms, less the slab's r²SCAN+rVV10 Fermi level. The range is the span of those atoms' line-ups. That span is between single sites of a thin, relaxed slab, and isn't the mean's error. In 173 test designs the innermost atoms alone moved the mean by at most about 0.25 eV.", "bulk_HSE06_and_r2SCAN_edges_seconds_on_16_CPUs": 53, "crystals": ["Cu₃Au is indexed in Pm-3m, with a = 3.716 Å, as DFT relaxed it. It started from the Crystallography Open Database's entry 9013496, which PET-MAD relaxed first."], "structure_relaxed_by_PET_MAD": {"cell_angstrom": [[-9.822, 3.402, 0.0], [1.964, -10.207, 0.0], [0.0, 0.0, 30.284]], "elements": ["O", "O", "O", "O", "O", "O", "O", "La", "La", "La", "La", "La", "La", "La", "O", "O", "O", "O", "O", "O", "O", "La", "La", "La", "La", "La", "La", "La", "O", "O", "O", "O", "O", "O", "O", "O", "O", "O", "O", "O", "O", "O", "La", "La", "La", "La", "La", "La", "La", "O", "O", "O", "O", "O", "O", "O", "La", "La", "La", "La", "La", "La", "La", "O", "O", "O", "O", "O", "O", "O", "Cu", "Cu", "Cu", "Cu", "Cu", "Cu", "Cu", "Cu", "Cu", "Cu", "Cu", "Cu", "Au", "Au", "Au", "Au", "Cu", "Cu", "Cu", "Cu", "Cu", "Cu", "Cu", "Cu", "Cu", "Cu", "Cu", "Cu", "Au", "Au", "Au", "Au", "Cu", "Cu", "Cu", "Cu", "Cu", "Cu", "Cu", "Cu", "Cu", "Cu", "Cu", "Cu", "Au", "Au", "Au", "Au", "Cu", "Cu", "Cu", "Cu", "Cu", "Cu", "Cu", "Cu", "Cu", "Cu", "Cu", "Cu", "Au", "Au", "Au", "Au"], "positions_angstrom": [[-3.923, -4.532, 5.5], [-5.888, -1.13, 5.5], [-7.852, 2.272, 5.5], [0.006, -4.532, 5.5], [-1.959, -1.13, 5.5], [-1.959, -7.935, 5.5], [-7.852, -4.532, 5.5], [-1.947, -5.658, 6.103], [-3.911, -2.256, 6.103], [-5.876, 1.147, 6.103], [-7.84, -2.256, 6.103], [0.018, -2.256, 6.103], [0.018, -9.06, 6.103], [-5.876, -5.658, 6.103], [-3.948, -6.819, 7.606], [-5.912, -3.417, 7.606], [-7.876, -0.014, 7.606], [-0.019, -6.819, 7.606], [-1.983, -3.417, 7.606], [-3.948, -0.014, 7.606], [-0.019, -0.014, 7.606], [-3.925, -4.534, 9.084], [-5.889, -1.131, 9.084], [-7.853, 2.271, 9.084], [0.004, -4.534, 9.084], [-1.96, -1.131, 9.084], [-1.96, -7.936, 9.084], [-7.853, -4.534, 9.084], [-1.964, -5.67, 9.743], [-3.929, -2.268, 9.743], [-5.893, 1.134, 9.743], [-7.857, -2.268, 9.743], [-0.0, -2.268, 9.743], [-0.0, -9.073, 9.743], [-5.893, -5.67, 9.743], [-3.944, -4.544, 11.661], [-5.907, -1.098, 11.441], [-7.799, 2.287, 11.558], [-0.05, -4.502, 11.479], [-2.033, -1.15, 11.558], [-1.87, -7.957, 11.537], [-7.862, -4.574, 11.654], [-1.918, -5.701, 12.213], [-4.038, -2.224, 12.213], [-5.821, 1.13, 12.185], [-7.891, -2.209, 12.189], [0.005, -2.244, 12.168], [0.024, -9.145, 12.277], [-5.91, -5.694, 12.26], [-3.538, -7.024, 13.79], [-6.144, -2.94, 13.753], [-7.902, 0.059, 13.84], [0.129, -6.367, 13.761], [-1.941, -3.374, 13.998], [-4.235, -0.144, 13.725], [1.982, -10.56, 13.608], [-3.763, -4.515, 15.391], [-5.909, -1.107, 15.287], [-7.832, 2.324, 15.1], [0.061, -4.448, 15.282], [-1.906, -1.129, 15.273], [-1.997, -7.938, 15.33], [-7.84, -4.386, 15.155], [-1.805, -5.68, 16.099], [-3.931, -2.276, 15.983], [-5.978, 1.182, 16.083], [-7.954, -2.309, 16.159], [0.106, -2.054, 16.07], [0.017, -9.025, 14.877], [-5.782, -5.525, 14.824], [-8.356, -2.963, 18.037], [-9.408, 2.052, 17.953], [-3.496, -4.817, 18.453], [-4.323, 0.289, 18.37], [-7.866, -5.575, 18.286], [-8.739, -0.276, 18.494], [-2.971, -7.265, 18.449], [-3.937, -2.246, 18.007], [-5.989, -3.941, 18.352], [-6.706, 1.225, 17.968], [-1.15, -5.652, 18.057], [-2.024, -0.515, 18.391], [-0.468, -8.174, 18.223], [-1.504, -3.103, 18.328], [-5.444, -6.439, 18.124], [-6.349, -1.341, 18.424], [-1.499, -7.079, 20.457], [-2.497, -1.953, 20.455], [-6.391, -5.407, 20.471], [-7.385, -0.308, 20.56], [-2.94, 0.633, 20.507], [-2.002, -4.544, 20.473], [-7.924, 2.132, 20.147], [-6.939, -2.84, 20.481], [0.984, -7.918, 20.43], [-0.08, -2.841, 20.533], [-4.035, -6.246, 20.506], [-4.885, -1.108, 20.489], [-5.46, 1.421, 20.47], [-4.464, -3.632, 20.475], [-0.466, -0.29, 20.436], [0.432, -5.405, 20.33], [0.466, -9.34, 22.639], [-0.516, -4.236, 22.639], [-4.444, -7.638, 22.639], [-5.427, -2.535, 22.639], [-0.025, -6.788, 22.639], [-1.007, -1.684, 22.639], [-4.936, -5.087, 22.639], [-5.918, 0.017, 22.639], [-1.989, -8.489, 22.639], [-2.971, -3.385, 22.639], [-6.9, -6.788, 22.639], [-7.882, -1.684, 22.639], [-7.391, -4.236, 22.639], [-8.373, 0.868, 22.639], [-2.48, -5.937, 22.639], [-3.462, -0.834, 22.639], [-8.373, -3.102, 24.784], [-9.355, 2.002, 24.784], [-3.462, -4.803, 24.784], [-4.444, 0.3, 24.784], [-7.882, -5.654, 24.784], [-8.864, -0.55, 24.784], [-2.971, -7.355, 24.784], [-3.953, -2.251, 24.784], [-5.918, -3.952, 24.784], [-6.9, 1.151, 24.784], [-1.007, -5.654, 24.784], [-1.989, -0.55, 24.784], [-0.516, -8.205, 24.784], [-1.498, -3.102, 24.784], [-5.427, -6.504, 24.784], [-6.409, -1.401, 24.784]]}, "structure_relaxed_by_DFT": {"cell_angstrom": [[-9.822, 3.402, 0.0], [1.964, -10.207, 0.0], [0.0, 0.0, 30.284]], "elements": ["O", "O", "O", "O", "O", "O", "O", "La", "La", "La", "La", "La", "La", "La", "O", "O", "O", "O", "O", "O", "O", "La", "La", "La", "La", "La", "La", "La", "O", "O", "O", "O", "O", "O", "O", "O", "O", "O", "O", "O", "O", "O", "La", "La", "La", "La", "La", "La", "La", "O", "O", "O", "O", "O", "O", "O", "La", "La", "La", "La", "La", "La", "La", "O", "O", "O", "O", "O", "O", "O", "Cu", "Cu", "Cu", "Cu", "Cu", "Cu", "Cu", "Cu", "Cu", "Cu", "Cu", "Cu", "Au", "Au", "Au", "Au", "Cu", "Cu", "Cu", "Cu", "Cu", "Cu", "Cu", "Cu", "Cu", "Cu", "Cu", "Cu", "Au", "Au", "Au", "Au", "Cu", "Cu", "Cu", "Cu", "Cu", "Cu", "Cu", "Cu", "Cu", "Cu", "Cu", "Cu", "Au", "Au", "Au", "Au", "Cu", "Cu", "Cu", "Cu", "Cu", "Cu", "Cu", "Cu", "Cu", "Cu", "Cu", "Cu", "Au", "Au", "Au", "Au"], "positions_angstrom": [[-3.923, -4.532, 5.5], [-5.888, -1.13, 5.5], [-7.852, 2.272, 5.5], [0.006, -4.532, 5.5], [-1.959, -1.13, 5.5], [-1.959, -7.935, 5.5], [-7.852, -4.532, 5.5], [-1.947, -5.658, 6.103], [-3.911, -2.256, 6.103], [-5.876, 1.147, 6.103], [-7.84, -2.256, 6.103], [0.018, -2.256, 6.103], [0.018, -9.06, 6.103], [-5.876, -5.658, 6.103], [-3.948, -6.819, 7.606], [-5.912, -3.417, 7.606], [-7.876, -0.014, 7.606], [-0.019, -6.819, 7.606], [-1.983, -3.417, 7.606], [-3.948, -0.014, 7.606], [-0.019, -0.014, 7.606], [-3.925, -4.534, 9.084], [-5.889, -1.131, 9.084], [-7.853, 2.271, 9.084], [0.004, -4.534, 9.084], [-1.96, -1.131, 9.084], [-1.96, -7.936, 9.084], [-7.853, -4.534, 9.084], [-1.964, -5.67, 9.743], [-3.929, -2.268, 9.743], [-5.893, 1.134, 9.743], [-7.857, -2.268, 9.743], [0.0, -2.268, 9.743], [0.0, -9.073, 9.743], [-5.893, -5.67, 9.743], [-3.939, -4.544, 11.673], [-5.912, -1.098, 11.448], [-7.803, 2.282, 11.574], [-0.022, -4.499, 11.488], [-2.021, -1.142, 11.569], [-1.89, -7.959, 11.551], [-7.862, -4.561, 11.667], [-1.909, -5.693, 12.21], [-4.029, -2.232, 12.215], [-5.827, 1.124, 12.181], [-7.876, -2.216, 12.185], [-0.003, -2.243, 12.166], [0.016, -9.133, 12.277], [-5.904, -5.688, 12.256], [-3.583, -6.965, 13.799], [-6.045, -2.996, 13.71], [-7.864, 0.011, 13.818], [0.052, -6.427, 13.735], [-1.91, -3.386, 13.923], [-4.211, -0.138, 13.724], [1.989, -10.517, 13.606], [-3.782, -4.534, 15.285], [-5.911, -1.124, 15.257], [-7.817, 2.318, 15.082], [0.058, -4.463, 15.251], [-1.921, -1.153, 15.238], [-1.982, -7.924, 15.291], [-7.845, -4.444, 15.118], [-1.817, -5.659, 16.071], [-3.926, -2.298, 15.938], [-5.956, 1.165, 16.061], [-7.956, -2.345, 16.076], [0.109, -2.083, 16.033], [0.004, -9.057, 14.91], [-5.805, -5.546, 14.86], [-8.361, -2.97, 17.991], [-9.401, 2.024, 17.938], [-3.489, -4.832, 18.397], [-4.343, 0.278, 18.322], [-7.869, -5.576, 18.287], [-8.758, -0.335, 18.426], [-2.974, -7.277, 18.396], [-3.939, -2.255, 17.971], [-5.983, -3.953, 18.323], [-6.731, 1.202, 17.949], [-1.132, -5.659, 18.044], [-2.032, -0.532, 18.37], [-0.483, -8.187, 18.196], [-1.502, -3.109, 18.288], [-5.445, -6.458, 18.081], [-6.362, -1.361, 18.378], [-1.502, -7.081, 20.399], [-2.489, -1.962, 20.407], [-6.392, -5.414, 20.428], [-7.386, -0.297, 20.482], [-2.946, 0.622, 20.452], [-2.003, -4.554, 20.412], [-7.913, 2.159, 20.142], [-6.935, -2.856, 20.416], [0.979, -7.926, 20.387], [-0.06, -2.839, 20.457], [-4.026, -6.246, 20.443], [-4.881, -1.109, 20.423], [-5.454, 1.419, 20.411], [-4.459, -3.638, 20.411], [-0.473, -0.294, 20.387], [0.44, -5.404, 20.297], [0.464, -9.343, 22.552], [-0.518, -4.239, 22.552], [-4.447, -7.641, 22.552], [-5.429, -2.538, 22.552], [-0.027, -6.791, 22.552], [-1.009, -1.687, 22.552], [-4.938, -5.09, 22.552], [-5.92, 0.014, 22.552], [-1.992, -8.492, 22.552], [-2.974, -3.388, 22.552], [-6.902, -6.791, 22.552], [-7.885, -1.687, 22.552], [-7.394, -4.239, 22.552], [-8.376, 0.864, 22.552], [-2.483, -5.94, 22.552], [-3.465, -0.837, 22.552], [-8.376, -3.105, 24.697], [-9.358, 1.998, 24.697], [-3.465, -4.806, 24.697], [-4.447, 0.297, 24.697], [-7.885, -5.657, 24.697], [-8.867, -0.553, 24.697], [-2.974, -7.358, 24.697], [-3.956, -2.254, 24.697], [-5.92, -3.956, 24.697], [-6.902, 1.148, 24.697], [-1.009, -5.657, 24.697], [-1.992, -0.553, 24.697], [-0.518, -8.208, 24.697], [-1.5, -3.105, 24.697], [-5.429, -6.507, 24.697], [-6.411, -1.404, 24.697]]}, "notes_on_the_results": {"warnings": ["The ceramic's top, from which the height is taken, is at its highest O, and 0.30 Å above the bare face's. Of the atoms in its outer 1 Å, 5 of 7 O have risen by 0.16 to 0.30 Å, 2 of 7 La have risen by 0.12 Å and 2 of 7 O have sunk by 0.86 to 0.91 Å. The rest have kept their heights within 0.1 Å."]}, "run_times": ["search of a film's placings with PET-MAD (134 atoms): 114 s on 16 vCPUs (Intel Xeon).", "r²SCAN+rVV10 relaxation of a slab, 5 runs (64 to 134 atoms): 34 to 772 s each on 16 vCPUs (AMD EPYC).", "r²SCAN+rVV10 levels of a slab (134 atoms): 159 s on 16 vCPUs (AMD EPYC)."]}